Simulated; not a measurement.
{"material": "Mo₀.₅W₀.₅Se₂ on WSe₂", "family": "stacked monolayers of transition-metal dichalcogenides", "design": {"first": "WSe2", "second": "Mo0.5W0.5Se2"}, "what": "The band offsets of one monolayer on another. The barrier for an electron is the second sheet's conduction edge less the first's, and for a hole the first's valence edge less the second's. Where a sheet's two faces are of different elements, the one named last faces the other sheet. A polar sheet's free structure may be given either way up. No sheet's stability was tested. Structures are Cartesian, in Å.", "method": "Each free sheet is relaxed in r²SCAN+rVV10 within its structure type, after a rough relaxation in PBEsol. Its band edges against the vacuum are HSE06's, with r²SCAN's shift by spin–orbit coupling. A slightly strained common cell, relaxed in r²SCAN+rVV10, adds the dipole that joining makes. It stands for a twisted or incommensurate stack, on which the spacing and binding depend. The sheets' mixing of states and screening of each other are left out, as are excitons, and an alloy is one ordered cell. All is in VASP, without spin polarisation.", "check_against_measurements": {"summary": "Five measured barriers for electrons, all between dichalcogenides of Mo, W or Pt, were missed by 0.07 eV on average, and the difference between two that share a sheet by 0.13 eV, against 0.29 for predicting no change. Three are differences of excitons' energies that neglect their binding, so are probably too small (Baranowski 2017, Catanzaro 2023, Zhao 2024), one is converted from a valence offset (Li 2021, with Goryca 2019's gaps), and the only one from tunnelling spectra was missed by 0.26 eV (Zhang 2025). No polar sheet, no sheet of Zr, Hf or Pd, and no gap or binding energy was checked.", "properties": {"barrier for electrons": {"bar": "missed, with only five measured junctions and four independent changes, where it asks for six of each (their error in a change was 0.13 eV, against 0.29 for predicting none)", "least_change_taken_as_resolved": "0.3 eV"}}, "failed": {"barrier for holes": "an error in a change of 1.12 eV, against a bar of 0.35 and 1.07 for predicting no change, mostly through three doubtful measurements among nine"}}, "caution": "Some of these results are doubtful; see the notes after them.", "first": {"name": "WSe2", "formula": "WSe2", "structure_type": "trigonal prisms, like MoS₂", "edges_against_the_facing_vacuum_eV": {"r2SCAN": {"valence": -5.308, "conduction": -3.622}, "HSE06": {"valence": -5.493, "conduction": -3.472}, "HSE06_with_spin_orbit_shift": {"valence": -5.248, "conduction": -3.527}}, "edges_in_this_cell's_zone": ["K", "K"], "gap_eV": 1.72, "least_direct_gap_eV": 1.72, "vacuum_rise_from_far_to_facing_side_eV": -0.0, "before_relaxing": {"symbols": ["Se", "W", "Se"], "cell": [[3.3667, 0.0, 0.0], [-1.68335, 2.915648, 0.0], [0.0, 0.0, 17.362545]], "positions": [[-0.0, 1.943765, 7.0], [0.0, 0.0, 8.681272], [-0.0, 1.943765, 10.362545]]}, "relaxed": {"symbols": ["Se", "W", "Se"], "cell": [[3.304491, 0.0, 0.0], [-1.652245, 2.861773, 0.0], [0.0, 0.0, 17.333978]], "positions": [[-0.0, 1.907849, 7.0], [-0.0, 0.0, 8.666989], [-0.0, 1.907849, 10.333978]]}}, "second": {"name": "Mo0.5W0.5Se2", "formula": "MoWSe4", "structure_type": "trigonal prisms, with the metals ordered in a 2×2 cell", "edges_against_the_facing_vacuum_eV": {"r2SCAN": {"valence": -5.431, "conduction": -3.841}, "HSE06": {"valence": -5.625, "conduction": -3.689}, "HSE06_with_spin_orbit_shift": {"valence": -5.459, "conduction": -3.7}}, "edges_in_this_cell's_zone": ["K", "K"], "gap_eV": 1.759, "least_direct_gap_eV": 1.759, "vacuum_rise_from_far_to_facing_side_eV": -0.0, "before_relaxing": {"symbols": ["Se", "Mo", "Se", "Se", "Mo", "Se", "Se", "W", "Se", "Se", "W", "Se"], "cell": [[6.7072, 0.0, 0.0], [-3.3536, 5.808606, 0.0], [0.0, 0.0, 17.349461]], "positions": [[-0.0, 1.936202, 7.0], [0.0, 0.0, 8.674731], [-0.0, 1.936202, 10.349461], [-1.6768, 4.840505, 7.0], [-1.6768, 2.904303, 8.674731], [-1.6768, 4.840505, 10.349461], [3.3536, 1.936202, 7.0], [3.3536, 0.0, 8.674731], [3.3536, 1.936202, 10.349461], [1.6768, 4.840505, 7.0], [1.6768, 2.904303, 8.674731], [1.6768, 4.840505, 10.349461]]}, "relaxed": {"symbols": ["Se", "Mo", "Se", "Se", "Mo", "Se", "Se", "W", "Se", "Se", "W", "Se"], "cell": [[6.614551, 0.000337, 0.0], [-3.306984, 5.727864, 0.0], [0.0, 0.0, 17.327171]], "positions": [[0.001063, 1.909902, 7.0], [0.004813, 0.002779, 8.663585], [0.001063, 1.909902, 10.327171], [-1.652429, 4.773834, 7.0], [-1.648679, 2.866711, 8.663585], [-1.652429, 4.773834, 10.327171], [3.306635, 1.909087, 7.002465], [-0.004978, 5.72499, 8.663585], [3.306635, 1.909087, 10.324706], [1.653143, 4.773019, 7.002465], [1.648514, 2.861058, 8.663585], [1.653143, 4.773019, 10.324706]]}}, "alignment": "type II, with electrons in Mo₀.₅W₀.₅Se₂ and holes in WSe₂, 1.58 eV apart", "barriers_from_first_into_second_eV": {"electron": -0.143, "hole": 0.182}, "stack": {"principal_strains": [[-0.019, -0.0191], [0.0202, 0.0202]], "spacing_A": 3.538, "rigid_binding_meV_per_A2": 17.46, "rise_of_second_sheet_by_the_dipole_eV": 0.03, "before_relaxing": {"symbols": ["Se", "W", "Se", "Se", "W", "Se", "Se", "W", "Se", "Se", "W", "Se", "Se", "W", "Se", "Se", "W", "Se", "Se", "W", "Se", "Se", "W", "Se", "Se", "W", "Se", "Se", "W", "Se", "Se", "W", "Se", "Se", "W", "Se", "Se", "W", "Se", "Se", "Mo", "Se", "Se", "Mo", "Se", "Se", "W", "Se", "Se", "W", "Se", "Se", "Mo", "Se", "Se", "Mo", "Se", "Se", "W", "Se", "Se", "W", "Se", "Se", "Mo", "Se", "Se", "Mo", "Se", "Se", "W", "Se", "Se", "W", "Se"], "cell": [[11.687536, 0.0, 0.0], [5.844263, 10.12199, 0.0], [0.0, 0.0, 23.937149]], "positions": [[10.339368, 8.045684, 7.0], [8.990869, 9.343375, 8.666989], [10.339368, 8.045684, 10.333978], [13.485974, 7.26707, 7.0], [12.137475, 8.56476, 8.666989], [13.485974, 7.26707, 10.333978], [4.945045, 6.488455, 7.0], [15.284082, 7.786146, 8.666989], [4.945045, 6.488455, 10.333978], [8.091651, 5.70984, 7.0], [6.743152, 7.007531, 8.666989], [8.091651, 5.70984, 10.333978], [11.238257, 4.931226, 7.0], [9.889758, 6.228917, 8.666989], [11.238257, 4.931226, 10.333978], [2.697327, 4.152611, 7.0], [13.036364, 5.450302, 8.666989], [2.697327, 4.152611, 10.333978], [5.843933, 3.373997, 7.0], [4.495435, 4.671688, 8.666989], [5.843933, 3.373997, 10.333978], [8.99054, 2.595382, 7.0], [7.642041, 3.893073, 8.666989], [8.99054, 2.595382, 10.333978], [12.137146, 1.816767, 7.0], [10.788647, 3.114458, 8.666989], [12.137146, 1.816767, 10.333978], [3.596216, 1.038153, 7.0], [2.247717, 2.335844, 8.666989], [3.596216, 1.038153, 10.333978], [6.742822, 0.259538, 7.0], [5.394323, 1.557229, 8.666989], [6.742822, 0.259538, 10.333978], [15.733692, 9.602913, 7.0], [8.54093, 0.778615, 8.666989], [15.733692, 9.602913, 10.333978], [7.192762, 8.824299, 7.0], [0.0, 0.0, 8.666989], [7.192762, 8.824299, 10.333978], [12.971176, 5.230009, 16.937149], [11.995031, 6.913083, 15.273564], [12.971176, 5.230009, 13.609978], [4.205442, 3.543011, 16.937149], [3.229297, 5.226085, 15.273564], [4.205442, 3.543011, 13.609978], [10.050213, 3.544749, 16.934684], [3.23507, 1.862374, 15.273564], [10.050213, 3.544749, 13.612443], [1.284478, 1.857751, 16.934684], [12.000805, 3.549372, 15.273564], [1.284478, 1.857751, 13.612443], [7.127243, 1.856013, 16.937149], [6.151098, 3.539086, 15.273564], [7.127243, 1.856013, 13.609978], [15.893307, 10.291004, 16.937149], [9.072899, 1.852088, 15.273564], [15.893307, 10.291004, 13.609978], [4.20628, 0.170752, 16.934684], [14.922936, 8.610367, 15.273564], [4.20628, 0.170752, 13.612443], [12.972344, 8.605744, 16.934684], [6.156872, 0.175376, 15.273564], [12.972344, 8.605744, 13.612443], [7.127573, 8.604006, 16.937149], [6.151428, 10.28708, 15.273564], [7.127573, 8.604006, 13.609978], [10.049375, 6.917008, 16.937149], [9.07323, 8.600081, 15.273564], [10.049375, 6.917008, 13.609978], [4.20661, 6.918745, 16.934684], [9.079003, 5.236371, 15.273564], [4.20661, 6.918745, 13.612443], [7.128411, 5.231747, 16.934684], [6.157202, 6.923369, 15.273564], [7.128411, 5.231747, 13.612443]]}, "relaxed": {"symbols": ["Se", "W", "Se", "Se", "W", "Se", "Se", "W", "Se", "Se", "W", "Se", "Se", "W", "Se", "Se", "W", "Se", "Se", "W", "Se", "Se", "W", "Se", "Se", "W", "Se", "Se", "W", "Se", "Se", "W", "Se", "Se", "W", "Se", "Se", "W", "Se", "Se", "Mo", "Se", "Se", "Mo", "Se", "Se", "W", "Se", "Se", "W", "Se", "Se", "Mo", "Se", "Se", "Mo", "Se", "Se", "W", "Se", "Se", "W", "Se", "Se", "Mo", "Se", "Se", "Mo", "Se", "Se", "W", "Se", "Se", "W", "Se"], "cell": [[11.687536, 0.0, 0.0], [5.844263, 10.12199, 0.0], [0.0, 0.0, 24.203844]], "positions": [[10.33976, 8.045759, 7.000837], [8.991406, 9.344498, 8.689566], [10.340223, 8.048652, 10.383071], [13.485679, 7.266833, 7.00103], [12.137954, 8.564516, 8.692168], [13.486981, 7.264849, 10.384873], [4.945319, 6.488046, 7.000699], [15.283882, 7.784894, 8.69004], [4.948064, 6.486641, 10.379552], [8.091775, 5.70977, 7.001106], [6.743967, 7.007388, 8.689394], [8.095639, 5.712103, 10.381742], [11.23809, 4.931665, 7.001157], [9.89108, 6.229751, 8.691596], [11.237836, 4.931752, 10.386005], [2.697352, 4.152728, 7.001401], [13.035841, 5.450281, 8.692175], [2.69568, 4.152913, 10.38475], [5.843962, 3.373986, 7.000858], [4.495914, 4.670612, 8.692111], [5.844937, 3.374401, 10.385856], [8.989984, 2.595366, 7.001196], [7.641932, 3.892911, 8.692574], [8.98976, 2.594168, 10.38411], [12.136948, 1.816818, 7.000523], [10.787686, 3.115046, 8.691076], [12.133279, 1.816885, 10.379584], [3.596386, 1.038657, 7.000937], [2.246627, 2.336422, 8.690897], [3.593762, 1.041163, 10.381676], [6.742642, 0.259627, 7.001471], [5.394426, 1.55808, 8.692785], [6.742214, 0.258156, 10.384948], [15.733559, 9.602888, 7.000415], [8.540399, 0.77831, 8.691784], [15.732751, 9.599098, 10.378502], [7.192753, 8.824418, 7.0], [-0.000963, 0.00021, 8.690118], [7.193058, 8.825827, 10.374829], [12.970378, 5.228393, 17.202974], [11.994501, 6.911882, 15.560041], [12.970568, 5.228899, 13.914651], [4.20439, 3.541488, 17.203105], [3.228009, 5.224839, 15.560617], [4.205071, 3.541056, 13.915535], [10.05127, 3.546551, 17.199846], [3.236832, 1.863021, 15.561223], [10.051912, 3.546778, 13.919204], [1.285736, 1.858698, 17.200443], [12.001787, 3.551072, 15.560061], [1.290018, 1.859557, 13.923534], [7.126636, 1.854154, 17.203286], [6.150048, 3.537554, 15.561383], [7.12622, 1.854987, 13.915221], [10.048452, 0.167434, 17.203553], [9.072232, 1.852247, 15.561492], [10.048283, 0.171675, 13.921663], [4.207435, 0.172375, 17.20009], [14.922767, 8.612222, 15.561012], [4.209685, 0.16988, 13.921648], [12.973409, 8.607321, 17.199828], [6.158375, 0.176858, 15.561347], [12.971886, 8.609182, 13.919152], [7.126644, 8.602481, 17.203844], [0.306888, 0.164583, 15.562383], [7.1262, 8.600724, 13.925031], [10.048704, 6.915127, 17.2034], [9.073368, 8.597924, 15.561744], [10.047483, 6.91143, 13.917234], [4.207868, 6.919826, 17.200375], [9.079632, 5.237135, 15.560956], [4.203787, 6.92199, 13.923531], [7.129533, 5.233714, 17.200111], [6.156784, 6.923671, 15.561848], [7.125909, 5.230832, 13.921478]]}}, "notes_on_the_results": {"warnings": ["One barrier is too near zero for this method to settle the type of alignment."]}, "run_times": ["r²SCAN+rVV10 relaxation of a free sheet in VASP, on 10×10 k-points (3 atoms): 314 s on 16 vCPUs (Intel Xeon).", "r²SCAN and HSE06 bands of a free sheet in VASP, on 18×18 k-points (3 atoms): 209 s on 16 vCPUs (Intel Xeon).", "r²SCAN bands of a free sheet with spin–orbit coupling in VASP, on 36×36 k-points (3 atoms): 575 s on 16 vCPUs (AMD EPYC).", "r²SCAN+rVV10 relaxation of a free sheet in VASP, on 5×5 k-points (12 atoms): 2,702 s on 16 vCPUs (Intel Xeon).", "r²SCAN and HSE06 bands of a free sheet in VASP, on 6×6 k-points (12 atoms): 463 s on 60 vCPUs (Intel Xeon).", "r²SCAN bands of a free sheet with spin–orbit coupling in VASP, on 6×6 k-points (12 atoms): 241 s on 60 vCPUs (Intel Xeon).", "r²SCAN+rVV10 search for the stack's spacing in VASP, on 2×2 k-points (75 atoms): 1,374 s on 60 vCPUs (AMD EPYC).", "r²SCAN+rVV10 relaxation of the stack in VASP, on 2×2 k-points (75 atoms): 4,992 s on 60 vCPUs (Intel Xeon).", "r²SCAN+rVV10 energy and dipole of the stack in VASP, on 2×2 k-points (75 atoms): 2,901 s on 60 vCPUs (Intel Xeon).", "r²SCAN+rVV10 energy and dipole of the stack's lower sheet in VASP, on 2×2 k-points (39 atoms): 242 s on 60 vCPUs (Intel Xeon).", "r²SCAN+rVV10 energy and dipole of the stack's upper sheet in VASP, on 2×2 k-points (36 atoms): 470 s on 60 vCPUs (AMD EPYC)."]}